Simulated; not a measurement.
{"material": "amorphous SiO₂/largely crystalline HfO₂ with an oxide layer of 75% Sn and 25% Na", "family": "dipole layers between amorphous silica and largely crystalline hafnia", "design": {"dopant": "Na", "codopant": "Sn", "share": 75}, "added_cations_1e14_per_cm2": {"Na": 1.81, "Sn": 5.44}, "method": "Learned potentials made this structure. NEP89 quenched the two films, and PET-MAD relaxed them, and then, with every mass set to 25 u, melted the middle of the stack at 5000 K, held it at 3200 K for 4.5 ps, cooled it to 1400 K in 9 ps and then to 100 K, and relaxed it. r²SCAN at 500 eV (PAW, Γ point, dipole correction) then relaxed it for up to 12 steps, towards 0.12 eV/Å. Atoms tagged 0 stayed where the potentials put them, and those tagged 2 moved as one body. The undoped stacks' and crystalline oxides' values were calculated beforehand in the DFT code, with the same PAW files. A threshold shift is the vacuum step of a blank, which is the same stack with a layer of HfO₂, less this stack's.", "check_against_measurements": "This method missed its check: for six elements, differences between mean shifts were 0.32 V off, where 0.25 was allowed and predicting no change gives 0.44. That supports a large change's direction, and not its size. The other quantities are unchecked. No measured shift was compared for Na. No measured shift was compared for Sn.", "limits": "There is no silicon channel, gate metal or fixed charge, and the layer was put at the interface by hand. The potentials have no explicit long-range electrostatics. PET-MAD's energies favour large dipoles more than r²SCAN's do, so it probably exaggerates differences between layers. The slab's free faces can set its gap. The melt's height is fixed by an assumed volume for each oxide, which the added thickness mostly repeats.", "note": "This is one small glass. Its step scatters from glass to glass by 0.6 to 1.2 V, depending on the layer, so only the mean of many is a prediction. A state's shares are as the DFT code divides it among the atoms, and another division would give other shares.", "zero_of_the_shifts": "The blank only adds HfO₂ to HfO₂, which should shift nothing, yet its vacuum step lies 0.26 ± 0.05 V from that of the stack with no layer, for an unknown cause. So the zero of these shifts is unsure by about that much, and those from the blank were mostly more negative than the measured ones.", "threshold_shift_of_all_cells_V": {"mean": -0.454, "standard_error": 0.077, "cells": 123, "mean_from_the_stack_with_no_layer": -0.196}, "r2SCAN": {"vacuum_step_hafnia_less_silica_eV": 0.295, "slab_gap_eV": 3.144, "highest_filled_state_shares": {"Si": 0.0, "O": 0.95, "Hf": 0.05, "Na": 0.0, "Sn": 0.0}, "lowest_empty_state_shares": {"Si": 0.03, "O": 0.6, "Hf": 0.04, "Na": 0.01, "Sn": 0.33}, "threshold_shift_V": -2.16, "largest_force_left_eV_per_angstrom": 0.111, "dopants": {"Na": {"effective_coordination_number": 4.75, "oxygen_bond_angstrom": 2.444, "share_of_its_oxygens_on_Si": 0.82, "share_of_its_oxygens_on_Hf": 0.18}, "Sn": {"effective_coordination_number": 4.63, "oxygen_bond_angstrom": 2.003, "share_of_its_oxygens_on_Si": 0.38, "share_of_its_oxygens_on_Hf": 0.5}}, "Si_O_Si_bridges": 43, "oxygens_on_one_Si": 10, "O_O_bonds": 0}, "structure_from_the_learned_potentials": {"cell_angstrom": [10.5, 10.5, 29.0], "elements": "Si O O O O Si O Si O O O O O O O O Si O O O O Si Si O Si Si Si Si O O O O O O O O O Si O O O Si Si O O O Si O Si Si Si Si O O Si O O O O O O O Si Si O O Si Si O Si O O O O O O O Hf O O O O O O Hf Hf Hf Hf Hf Hf Hf O O Hf Hf Hf Hf Hf Hf Hf Hf Hf Hf O O O O O Hf O O O Hf O O Hf O O O O O O O O O O O O O Hf O O Hf O O O O O Hf O O O O O O O O Na O O Na Sn O O Sn O Sn O O O O Sn Sn Sn O", "tags": "000001100110010111111111100010001000000110111110011101001001010011111110221112121112121112222121111112212212211121221112221222122211222211122112111111111111111111111", "positions_angstrom": [[9.438, 1.567, 7.329], [3.667, 6.087, 7.489], [10.252, 8.343, 5.709], [7.912, 2.169, 7.482], [0.241, 3.894, 8.61], [1.83, 7.967, 13.471], [9.111, 8.94, 16.391], [0.986, 3.529, 7.237], [6.335, 0.138, 7.244], [7.012, 5.207, 10.88], [8.943, 6.086, 16.041], [3.45, 8.221, 9.012], [4.907, 9.695, 5.352], [1.456, 8.18, 15.011], [9.073, 8.654, 8.208], [2.08, 4.151, 12.082], [1.864, 5.67, 11.641], [6.558, 1.16, 11.584], [1.174, 5.719, 10.183], [4.052, 0.563, 10.939], [4.347, 0.645, 17.999], [6.398, 6.662, 10.615], [7.225, 1.854, 12.935], [0.217, 0.299, 14.921], [10.283, 5.057, 9.681], [6.342, 1.71, 7.599], [2.511, 9.424, 8.422], [1.383, 8.343, 5.912], [1.267, 6.541, 12.873], [2.467, 2.821, 7.359], [5.47, 8.047, 7.292], [5.261, 2.635, 6.783], [7.79, 3.262, 12.423], [9.355, 0.16, 6.548], [1.267, 4.969, 6.563], [10.402, 2.577, 6.473], [9.43, 6.233, 8.949], [3.481, 10.419, 5.764], [10.253, 1.352, 8.723], [1.659, 10.158, 9.525], [5.345, 6.381, 9.39], [2.72, 5.62, 6.242], [5.667, 2.811, 15.261], [9.506, 4.62, 11.046], [5.879, 1.794, 9.141], [5.642, 7.195, 11.953], [3.059, 1.866, 11.427], [7.583, 8.795, 5.963], [6.082, 9.27, 6.428], [5.333, 1.575, 10.624], [4.232, 6.667, 12.585], [9.009, 7.706, 9.501], [2.229, 6.995, 5.478], [1.688, 1.94, 10.555], [9.071, 9.065, 6.619], [2.196, 9.582, 5.193], [2.954, 1.854, 13.021], [1.453, 8.596, 7.518], [3.56, 4.339, 5.576], [7.484, 7.716, 10.075], [3.37, 10.364, 7.404], [1.23, 9.109, 12.478], [4.518, 7.212, 8.301], [3.714, 2.834, 6.262], [8.442, 1.145, 13.664], [9.972, 8.19, 10.692], [10.203, 9.274, 11.907], [8.138, 4.74, 11.97], [6.748, 3.975, 15.314], [0.637, 0.824, 9.984], [4.328, 2.886, 10.932], [3.457, 1.497, 5.333], [0.349, 9.834, 21.78], [3.854, 2.06, 21.988], [3.799, 3.17, 18.345], [10.41, 1.127, 18.883], [7.591, 1.073, 18.656], [7.352, 0.588, 23.369], [7.254, 3.671, 18.248], [7.348, 9.834, 21.782], [3.623, 10.035, 15.426], [5.564, 3.445, 20.208], [2.271, 0.622, 19.71], [5.6, 6.995, 23.8], [7.425, 5.056, 19.708], [3.852, 0.586, 23.368], [8.987, 2.49, 18.293], [7.173, 9.847, 19.614], [2.252, 7.321, 18.473], [2.1, 8.425, 22.265], [9.101, 3.178, 22.284], [9.099, 4.552, 23.754], [2.102, 1.738, 23.804], [9.21, 7.306, 17.504], [5.601, 8.425, 22.264], [0.494, 9.927, 19.611], [5.344, 10.22, 16.404], [5.671, 2.144, 18.637], [5.51, 7.212, 17.985], [3.859, 4.742, 19.652], [3.978, 9.958, 19.614], [7.35, 5.845, 23.379], [3.85, 5.845, 23.378], [5.582, 8.58, 20.137], [9.1, 6.994, 23.8], [5.599, 9.799, 23.732], [9.124, 2.29, 16.318], [2.098, 4.552, 23.753], [5.602, 3.177, 22.285], [7.46, 6.703, 18.293], [5.9, 6.849, 16.021], [4.122, 3.244, 15.34], [0.35, 5.844, 23.378], [4.265, 5.377, 13.544], [3.849, 4.585, 21.799], [0.352, 0.588, 23.368], [9.128, 3.482, 20.137], [9.138, 9.025, 13.07], [0.489, 6.468, 18.038], [0.35, 4.586, 21.798], [5.6, 4.553, 23.753], [7.351, 4.587, 21.798], [6.435, 9.175, 17.803], [0.351, 2.063, 21.989], [9.104, 9.797, 23.733], [2.099, 6.994, 23.798], [2.142, 8.609, 20.114], [3.851, 7.308, 21.983], [0.35, 7.308, 21.981], [9.101, 8.424, 22.265], [9.204, 6.014, 19.845], [0.426, 3.584, 18.093], [2.103, 3.177, 22.284], [9.102, 1.737, 23.806], [7.35, 7.308, 21.982], [7.353, 2.063, 21.99], [2.026, 3.442, 20.195], [1.127, 9.111, 17.774], [0.347, 4.929, 19.674], [5.604, 1.737, 23.807], [2.102, 9.8, 23.733], [2.144, 5.943, 19.964], [9.114, 9.046, 19.823], [3.846, 9.833, 21.78], [8.079, 5.751, 13.228], [3.338, 6.278, 11.266], [3.733, 6.038, 17.964], [4.538, 10.19, 13.259], [5.555, 5.913, 19.666], [3.477, 7.956, 13.256], [3.753, 4.604, 9.628], [2.987, 3.747, 13.84], [1.216, 3.771, 14.737], [3.874, 8.593, 18.002], [8.672, 9.986, 14.764], [5.945, 1.74, 16.464], [1.727, 9.909, 16.01], [5.597, 0.674, 20.098], [1.772, 1.402, 16.713], [10.186, 0.239, 11.148], [5.881, 2.009, 13.842], [0.353, 2.248, 15.506], [7.282, 5.808, 15.083], [1.948, 2.234, 18.561], [6.671, 9.871, 14.967]]}, "structure_after_r2SCAN": {"cell_angstrom": [10.5, 10.5, 29.0], "elements": "Si O O O O Si O Si O O O O O O O O Si O O O O Si Si O Si Si Si Si O O O O O O O O O Si O O O Si Si O O O Si O Si Si Si Si O O Si O O O O O O O Si Si O O Si Si O Si O O O O O O O Hf O O O O O O Hf Hf Hf Hf Hf Hf Hf O O Hf Hf Hf Hf Hf Hf Hf Hf Hf Hf O O O O O Hf O O O Hf O O Hf O O O O O O O O O O O O O Hf O O Hf O O O O O Hf O O O O O O O O Na O O Na Sn O O Sn O Sn O O O O Sn Sn Sn O", "tags": "000001100110010111111111100010001000000110111110011101001001010011111110221112121112121112222121111112212212211121221112221222122211222211122112111111111111111111111", "positions_angstrom": [[9.438, 1.567, 7.329], [3.667, 6.087, 7.489], [10.252, 8.343, 5.709], [7.912, 2.169, 7.482], [0.241, 3.894, 8.61], [1.917, 7.939, 13.369], [9.305, 8.878, 16.286], [0.986, 3.529, 7.237], [6.335, 0.138, 7.244], [7.082, 5.178, 10.788], [9.207, 5.973, 15.965], [3.45, 8.221, 9.012], [4.907, 9.695, 5.352], [1.566, 8.145, 14.908], [9.073, 8.654, 8.208], [2.206, 4.11, 12.001], [1.956, 5.626, 11.568], [6.596, 1.012, 11.506], [1.232, 5.704, 10.127], [4.046, 0.533, 10.887], [4.567, 0.664, 17.863], [6.469, 6.64, 10.578], [7.299, 1.759, 12.822], [0.35, 0.287, 14.817], [10.318, 5.068, 9.664], [6.342, 1.71, 7.599], [2.511, 9.424, 8.422], [1.383, 8.343, 5.912], [1.358, 6.513, 12.78], [2.467, 2.821, 7.359], [5.47, 8.047, 7.292], [5.261, 2.635, 6.783], [7.796, 3.16, 12.22], [9.355, 0.16, 6.548], [1.267, 4.969, 6.563], [10.402, 2.577, 6.473], [9.43, 6.233, 8.949], [3.481, 10.419, 5.764], [10.253, 1.352, 8.723], [1.658, 10.161, 9.51], [5.402, 6.394, 9.352], [2.72, 5.62, 6.242], [5.824, 2.752, 15.143], [9.575, 4.574, 11.009], [5.867, 1.802, 9.126], [5.725, 7.152, 11.918], [3.082, 1.852, 11.409], [7.583, 8.795, 5.963], [6.082, 9.27, 6.428], [5.355, 1.514, 10.613], [4.308, 6.633, 12.524], [9.046, 7.712, 9.499], [2.229, 6.995, 5.478], [1.722, 1.945, 10.515], [9.071, 9.065, 6.619], [2.196, 9.582, 5.193], [2.972, 1.81, 12.999], [1.453, 8.596, 7.518], [3.56, 4.339, 5.576], [7.534, 7.731, 10.087], [3.37, 10.364, 7.404], [1.326, 9.094, 12.387], [4.518, 7.212, 8.301], [3.714, 2.834, 6.262], [8.532, 1.086, 13.548], [10.053, 8.195, 10.642], [10.286, 9.264, 11.869], [8.187, 4.658, 11.886], [6.913, 3.909, 15.122], [0.653, 0.836, 9.977], [4.397, 2.842, 10.97], [3.457, 1.497, 5.333], [0.662, 9.837, 21.594], [4.166, 2.063, 21.802], [4.098, 3.164, 18.176], [10.69, 1.11, 18.721], [7.899, 1.066, 18.52], [7.664, 0.591, 23.183], [7.549, 3.679, 18.071], [7.66, 9.836, 21.596], [3.76, 9.999, 15.27], [5.877, 3.44, 20.021], [2.552, 0.613, 19.546], [5.912, 6.998, 23.614], [7.727, 5.059, 19.528], [4.164, 0.589, 23.181], [9.266, 2.478, 18.148], [7.473, 9.822, 19.426], [2.547, 7.299, 18.286], [2.413, 8.428, 22.078], [9.413, 3.181, 22.098], [9.411, 4.555, 23.567], [2.414, 1.741, 23.618], [9.527, 7.239, 17.404], [5.913, 8.428, 22.078], [0.783, 9.921, 19.455], [5.468, 10.162, 16.295], [5.971, 2.118, 18.485], [5.798, 7.217, 17.869], [4.163, 4.738, 19.479], [4.259, 9.938, 19.455], [7.662, 5.847, 23.193], [4.162, 5.848, 23.192], [5.87, 8.555, 19.941], [9.412, 6.996, 23.613], [5.911, 9.802, 23.545], [9.302, 2.292, 16.16], [2.411, 4.555, 23.567], [5.914, 3.179, 22.099], [7.734, 6.736, 18.157], [6.158, 6.811, 15.902], [4.284, 3.201, 15.254], [0.662, 5.847, 23.191], [4.333, 5.356, 13.488], [4.161, 4.587, 21.613], [0.664, 0.591, 23.181], [9.44, 3.513, 19.944], [9.248, 8.962, 13.035], [0.849, 6.39, 17.805], [0.662, 4.589, 21.612], [5.912, 4.556, 23.567], [7.663, 4.589, 21.612], [6.682, 9.202, 17.641], [0.663, 2.066, 21.803], [9.416, 9.8, 23.546], [2.412, 6.997, 23.612], [2.457, 8.606, 19.924], [4.163, 7.311, 21.796], [0.662, 7.31, 21.795], [9.413, 8.426, 22.078], [9.54, 6.031, 19.544], [0.736, 3.533, 17.889], [2.415, 3.18, 22.098], [9.414, 1.74, 23.62], [7.662, 7.31, 21.795], [7.665, 2.065, 21.804], [2.328, 3.436, 20.003], [1.355, 9.071, 17.626], [0.673, 4.908, 19.471], [5.916, 1.74, 23.62], [2.414, 9.802, 23.547], [2.447, 5.941, 19.79], [9.414, 9.012, 19.63], [4.158, 9.836, 21.593], [8.177, 5.659, 13.139], [3.43, 6.233, 11.193], [4.038, 6.034, 17.805], [4.679, 10.118, 13.161], [5.855, 5.902, 19.513], [3.557, 7.936, 13.15], [3.913, 4.551, 9.641], [3.124, 3.719, 13.784], [1.355, 3.777, 14.641], [4.16, 8.616, 17.776], [8.785, 9.956, 14.706], [6.161, 1.686, 16.326], [1.875, 9.882, 15.862], [5.894, 0.643, 19.914], [2.002, 1.37, 16.543], [10.22, 0.243, 11.145], [5.956, 1.936, 13.723], [0.551, 2.227, 15.417], [7.529, 5.73, 15.037], [2.269, 2.212, 18.382], [6.796, 9.81, 14.844]]}, "run_times": ["melt and quench of 2 cells with the learned potential PET-MAD, 64 runs (165 atoms): 2,116 to 9,102 s each on 4 vCPUs (AMD EPYC, Intel Xeon).", "r²SCAN relaxation, 128 runs (165 atoms): 138 to 1,027 s each on 16 vCPUs (AMD EPYC, Intel Xeon).", "HSE06 single point, 4 runs (165 atoms): 750 to 912 s each on 16 vCPUs (Intel Xeon)."]}